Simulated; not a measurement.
{"formula": "YbVO4", "space_group": "I4_1/amd", "property": "relaxed structure and ground state", "method": {"name": "revPBE", "program": "dft", "in_general": "The crystal is relaxed with density functional theory in a plane-wave PAW code, using revPBE, a GGA functional, with spin. DFT starts from a learned potential's guess (PET-MAD or PET-OMat) where that lies near the starting structure, and from the starting structure too where the guess goes far. A few collinear magnetic orders are tried wherever a moment survives, and the relaxation keeps the starting symmetry unless such an order lowers it. All this is at 0 K, for perfectly ordered crystals, without zero-point energy, spin–orbit coupling, a Hubbard U or long-range dispersion forces.", "caveats": ["The ground state's runs didn't search the filling of the open d or f shell, so a state of lower energy, perhaps with a gap, may have been missed."]}, "notes": ["Yb's 4f electrons are in the valence. Functionals often place such levels poorly, and we haven't tested revPBE on them."], "caution": "Some of these results are doubtful; see the notes after them.", "structure": {"origin_choice": 2, "cell": {"a": 7.214, "c": 6.338}, "sites": [["Yb", "4a", 0, 0.75, 0.125], ["V", "4b", 0, 0.25, 0.375], ["O", "16h", 0, 0.065, 0.2025]], "relaxed_in": "revPBE", "starting_structure": "a calculated one from the Materials Project", "before_relaxation": {"space_group": "I4_1/amd", "origin_choice": 2, "cell": {"a": 7.285, "c": 6.414}, "sites": [["Yb", "4a", 0, 0.75, 0.125], ["V", "4b", 0, 0.25, 0.375], ["O", "16h", 0, 0.0632, 0.2066]]}}, "values": {"volume_Å3_per_atom": 13.74, "density_g_per_cm3": 5.8, "formation_energy_eV_per_atom": -2.578, "band_gap_eV": 0.0, "magnetic_order": "ferromagnetic", "net_spin_moment_μB_per_formula_unit": 1.0, "largest_atomic_spin_moment_μB": 0.8}, "notes_on_the_results": {"notes": ["Relaxed YbVO₄: space group I4_1/amd, 12 atoms in the primitive cell, 13.74 Å³ per atom, 5.80 g/cm³", "Neighbours: Yb has 8 O (4 at 2.32 and 4 at 2.47 Å) [distorted YbO₈ triangular dodecahedron]. V has 4 O at 1.73 Å [VO₄ tetrahedron, angles 101 to 114°]. O has 1 V at 1.73 Å and 2 Yb at 2.32 and 2.47 Å. The shortest Yb–V distance is 3.17 Å, Yb–Yb 3.94 Å and V–V 3.94 Å.", "Formation energy: −2.578 eV per atom, from fcc Yb (space group Fm-3m), bcc V (space group Im-3m) and O₂ molecules.", "Magnetism: ferromagnetic, with a net moment of 1.00 μB per formula unit (μ₀M = 0.141 T). The moments within atomic spheres, whose radii are about 0.4 of each atom's shortest bond and so grow with it, are Yb 0.80, O 0.05 μB.", "This is the lowest state found from 19 collinear starts. On one structure close to the final one, rougher runs with fewer k-points give the states these energies in meV per Yb, by the share of Yb–Yb pairs that are opposed: parallel, 0; 1/4 at 3.94 Å and half at 6.01 Å, +17.7; half at 3.94 Å and all at 6.01 Å, +21; all at 3.94 Å and none at 6.01 Å, +23. With each relaxed and with the full k-points, the best other state (half at 3.94 Å and half at 6.01 Å) lies 7.9 meV per Yb higher. The list leaves out further states, from +25 up.", "Parallel spins gain 11.7 meV per Yb on leaving the crystal's symmetry, under which the electrons share a degenerate level's orbitals equally. That comes from filling some of those orbitals rather than others, together with the distortion, and mostly from the filling if the atoms hardly move.", "Spin–orbit coupling, which is left out here, splits an f shell's levels by itself, so the real crystal may have no such gain and no such distortion.", "Band gap (revPBE): none, so it is a metal. The density of states at the Fermi level, averaged over about 0.1 eV, is 1.68 per eV per atom. Its spin polarisation is 100%, in favour of the minority spin. It is a half-metal: the majority spin has a gap of 3.07 eV, with the Fermi level 0.34 eV above the gap's lower edge."]}, "run_times": {"this_calculation": ["revPBE single point, 22 runs: from 3 s (12 atoms, 5×5×5 k-mesh, light settings) to 1.9 min (12 atoms, 108 k-points, spin-polarised, light settings) on 4 vCPUs, summing to 18 min.", "revPBE single point, 8 runs (spin-polarised): from 27 s (24 atoms, 64 k-points, light settings) to 4.1 min (12 atoms, 500 k-points) on 16 vCPUs, summing to 14 min.", "revPBE single point (48 atoms, 48 k-points, spin-polarised, light settings): 22 min on 32 vCPUs (AMD EPYC).", "revPBE relaxation, 7 runs (spin-polarised): from 36 s (12 atoms, 256 k-points, 6 steps) to 12 min (24 atoms, 108 k-points, 6 steps) on 16 vCPUs, summing to 37 min.", "revPBE relaxation, 3 runs (48 atoms, spin-polarised): from 61 min (60 k-points, 5 steps) to 1.9 h (128 k-points, 6 steps) on 32 vCPUs (AMD EPYC), summing to 4.1 h.", "revPBE single point, with its SCF unconverged, 2 runs (spin-polarised, light settings): 78 s (24 atoms, 64 k-points) and 7.6 min (48 atoms, 48 k-points) on 16 vCPUs.", "revPBE relaxation, with its SCF unconverged, 6 runs (spin-polarised): from 42 s (12 atoms, 500 k-points) to 11 min (48 atoms, 128 k-points) on 16 vCPUs, summing to 27 min.", "revPBE single point with band energies, 4 runs (12 atoms, 500 k-points, spin-polarised): from 51 s (bands at 5 k-points) to 3.8 min (bands at 374 k-points) on 16 vCPUs (AMD EPYC), summing to 9.5 min.", "Together these used 171 vCPU-hours."]}}